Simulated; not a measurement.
{"formula": "PbF2", "space_group": "Fm-3m", "property": "the electronic and static permittivities, Born charges and optical vibrations at Γ", "method": {"name": "a repeat of the dielectric response, starting from the crystal as relaxed in r²SCAN", "program": "VASP 6.6.1", "run_in": "r²SCAN", "the_first_calculation_was_run_in": "r²SCAN", "as_run": ["VASP calculated the response to a field from finite fields, and the vibrations at Γ from displacements in r²SCAN, for the crystal as our DFT code relaxed it."], "by_quantity": ["birefringence: r²SCAN, of the electrons alone, at long wavelengths; in size", "refractive index: r²SCAN, of the electrons alone, at long wavelengths"], "the_first_calculation_in_general": "Perturbation theory gives the electronic permittivity and, except in most magnets, the Born charges. Where it can't take the ground state's functional, another stands in. Harmonic vibrations give the ions' part. Against measurements, r²SCAN's electronic permittivity was typically 5% off (HSE06's 2%), at worst 31% high or 66% low, and the top frequency 3%. Across 120 crystals, r²SCAN's static permittivity was typically 4% off below 20, and 21% above. Our DFT code gives the electrons' response and force constants. A repeat uses VASP. Our own scripts take slopes where runs give only forces or Berry phases, impose symmetry and sum rules, find the modes, and apply Gonze and Lee's formulas.", "caveats": ["VASP's response to a field is on a fixed k-mesh, and unlike our DFT code's has no test of its own error."]}, "notes": ["VASP calculated the response to a field from finite fields, and the vibrations at Γ from displacements in r²SCAN, for the crystal as our DFT code relaxed it.", "VASP's response to a field is on a fixed k-mesh, and unlike our DFT code's has no test of its own error. We set its finite fields up to 2.5 times as strong as those from which VASP warns of tunnelling."], "values": {"electronic_permittivity": 3.17, "static_permittivity": 28.7, "refractive_index": 1.779, "birefringence": 0, "lowest_optical_vibration_at_Γ_in_cm⁻¹": 109, "highest_vibration_at_Γ_without_the_longitudinal_shift_in_cm⁻¹": 251, "highest_vibration_at_Γ_with_the_longitudinal_shift_in_cm⁻¹": 329}, "structure": {"cell": {"a": 5.921}, "sites": [["Pb", "4a", 0, 0, 0], ["F", "8c", 0.25, 0.25, 0.25]], "relaxed_in": "r²SCAN", "starting_structure": "a measured one from the Crystallography Open Database"}, "notes_on_the_results": {"notes": ["Electronic permittivity ε∞, with the ions held: 3.17. Well below the gap and above the vibrations, the mean gives a refractive index of 1.779.", "Born charges in e, as means over directions: Pb +3.21, F −1.60.", "Static permittivity, with the ions free and the cell held: 28.7. The ions' part comes from the vibration at 109 cm⁻¹, whose kinetic energy is 85% F and 15% Pb.", "Optical vibrations at Γ, without the longitudinal shift, in cm⁻¹: 109* (×3), 251 (×3). Those marked * are infrared-active. The lowest one's kinetic energy is 85% F and 15% Pb, and the highest one's 100% F. With the field that a long polar wave brings, the highest frequency in any direction is 329 cm⁻¹, and that vibration's kinetic energy is 85% F and 15% Pb."]}, "run_times": {"this_calculation": ["VASP, r²SCAN finite-field permittivity and Born charges with their ground state (3 atoms, 5×5×5 k-mesh): 7.9 min on 16 vCPUs (Intel Xeon).", "VASP, r²SCAN forces in one displaced cell for Γ phonons, 2 runs (3 atoms, 6×6×6 k-mesh): 41 to 42 s each on 16 vCPUs (AMD EPYC).", "Together these used 2.5 vCPU-hours."]}}